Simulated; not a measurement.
{"formula": "RbBa2ReN4", "space_group": "Pmn2_1", "property": "relaxed structure and formation energy", "method": {"name": "r²SCAN", "program": "dft", "known_error": "On compounds other than oxides and halides in our tests, it missed measured formation enthalpies by 0.06 eV per atom and volumes by 1.6% on average. Its competing phases and elements may have used any of our builds. Put on one zero, their energies agreed within 0.13 meV per atom in nine of ten, but about one magnetic run in fifty ended in another state."}, "notes": ["A learned potential took the relaxation's first steps, and DFT finished it. No distortion of lower symmetry was looked for, except any that an order of spins or orbitals brings, so the crystal may be unstable against one.", "The values with spin–orbit coupling rest on a further run, with no atom moved. All the others leave it out.", "The hull is built from a list of measured and predicted phases of these elements, in the same method. Most of those were relaxed by a learned potential and then loosely by DFT, which in a few left the potential's cell as it was.", "In our tests the cohesive energies of 22 transition metals missed by 0.4 eV per atom on average, and a compound carries its elements' errors in proportion.", "A label such as N1 counts that element's sites, in the structure's order.", "The formation energy is relative to bcc Rb, bcc Ba, hcp Re and N₂ molecules.", "The gap in r²SCAN is typically 20 to 30% too narrow, by our tests."], "values": {"formation_energy_eV_per_atom": -0.857, "energy_above_hull_meV_per_atom": 24, "cohesive_energy_eV_per_atom": 4.8, "band_gap_eV": 2.5, "gap_is_direct": false, "least_direct_gap_eV": 2.51, "density_g_per_cm3": 6.1, "volume_Å3_per_atom": 20.48, "magnetic_order": "none", "formation_energy_with_spin_orbit_eV_per_atom": -0.849, "band_gap_with_spin_orbit_eV": 2.49, "least_direct_gap_with_spin_orbit_eV": 2.5, "dimensions_of_bonding": 3, "is_polar": true, "nearest_neighbours_Å": {"Re–N": 1.81, "Ba–N": 2.7, "Rb–N": 2.75}, "neighbours": {"Rb": "6 N (4 at 2.75 to 3.08 and 2 at 3.50 Å) [1 more N at 3.92 Å]", "Ba": "6 N at 2.70 to 3.24 Å [2 more N at 3.67 to 3.78 Å]", "Re": "4 N (2 at 1.81, 1 at 1.82 and 1 at 1.84 Å) [ReN₄ tetrahedron, angles 106 to 113°]", "N1": "1 Re at 1.82 Å, 1 Rb at 2.75 Å and 4 Ba (2 at 2.86 and 2 at 3.02 Å)", "N2": "1 Re at 1.84 Å, 4 Ba (2 at 2.73 and 2 at 3.24 Å) and 1 Rb at 3.08 Å", "N3": "1 Re at 1.81 Å, 2 Ba at 2.70 and 2.89 Å and 2 Rb at 2.87 and 3.50 Å"}, "shortest_distances_of_other_pairs_Å": {"Ba–Re": 3.52, "Rb–Ba": 3.56, "Rb–Re": 3.96, "Ba–Ba": 3.97}, "lowest_mixture_of_other_formulas": [{"formula": "Ba3ReN4", "space_group": "Pbca", "share_of_atoms": 0.667, "formation_energy_eV_per_atom": -0.973, "structure_is_by_analogy": true}, {"formula": "Rb3ReN3", "space_group": "P2_1/c", "share_of_atoms": 0.146, "formation_energy_eV_per_atom": -0.425, "structure_is_from": "Alexandria"}, {"formula": "Rb2ReN3", "space_group": "Cmce", "share_of_atoms": 0.125, "formation_energy_eV_per_atom": -0.472, "structure_is_by_analogy": true}, {"formula": "RbN2", "space_group": "Cmcm", "share_of_atoms": 0.062, "formation_energy_eV_per_atom": -0.19, "structure_is_from": "Alexandria"}], "energy_above_that_mixture_meV_per_atom": -75}, "structure": {"cell": {"a": 8.667, "b": 6.253, "c": 6.047}, "sites": [["Rb", "2a", 0, 0.1649, 0], ["Ba", "4b", 0.2425, 0.7054, -0.004], ["Re", "2a", 0, 0.7291, 0.5247], ["N", "2a", 0, 0.523, 0.7361], ["N", "2a", 0, 0.5897, 0.2568], ["N", "4b", 0.1742, 0.8837, 0.5662]], "relaxed_in": "r²SCAN", "before_relaxation": {"source": "a calculated one from the Alexandria database", "space_group": "Pmn2_1", "cell": {"a": 8.662, "b": 6.348, "c": 6.203}, "sites": [["Rb", "2a", 0, 0.1696, 0], ["Ba", "4b", 0.2426, 0.7044, 0.0006], ["Re", "2a", 0, 0.7348, 0.5386], ["N", "2a", 0, 0.5212, 0.7394], ["N", "2a", 0, 0.6072, 0.2674], ["N", "4b", 0.175, 0.8887, 0.5901]]}}, "notes_on_the_results": {"notes": ["Through its 6 N, Ba shares edges with 4 Ba and 2 Re, and corners with 6 Ba (Ba–N–Ba 117 to 174°) and 2 Re. Through its 4 N, Re shares edges with 4 Ba, and corners with 4 Ba. That count leaves out Rb.", "The crystal lies 24 meV per atom above another structure of this formula, one built by analogy with a form of LiBa₂ReN₄, in space group P2_1. That structure has a formation energy of −0.881 eV per atom and 20.7 Å³ per atom, and is listed with 16 atoms in its primitive cell. On its own mesh of k-points, that structure's gap is 3.1 eV in r²SCAN.", "No moments survive from a start with parallel spins.", "The band gap is indirect, from a point near k = (0, 0.17, 0) to Γ. At their nearest, the two edges' k-points lie 0.17 Å⁻¹ apart. The least direct gap lies at a point near k = (0, 0.08, 0). Here k is in the reciprocal axes of the conventional cell."]}, "run_times": {"relaxation_and_ground_state": ["The learned potential PET-MAD, first guess at the structure, which DFT may not use (16 atoms): 17 s on 4 vCPUs (Intel Xeon).", "r²SCAN single point, 3 runs (16 atoms): from 16 s (24 k-points) to 30 s (120 k-points) on 4 vCPUs (Intel Xeon), summing to 69 s.", "r²SCAN relaxation (16 atoms, 36 k-points, 6 steps): 44 s on 4 vCPUs (Intel Xeon).", "r²SCAN single point with band energies (16 atoms, 36 k-points, bands at 73 k-points): 20 s on 16 vCPUs (Intel Xeon).", "r²SCAN single point with band energies, 2 runs (16 atoms, 36 k-points): 12 s (bands at 7 k-points) and 26 s (bands at 11 k-points) on 4 vCPUs (Intel Xeon).", "r²SCAN+SOC single point with band energies (16 atoms, 24 k-points, bands at 15 k-points): 9 s on 16 vCPUs (AMD EPYC).", "Together these used 19 vCPU-minutes."]}}